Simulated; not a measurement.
{"formula": "BaAg5Sn2", "space_group": "Immm", "property": "electric field gradients and quadrupole couplings", "method": {"name": "r²SCAN", "program": "dft", "known_error": "In our tests on 74 crystals, 83 quadrupole couplings of various elements lay typically 10% from the measured ones, and within 25% four times in five, though small ones can be far off."}, "notes": ["The gradients are for atoms at rest. Vzz is the tensor's principal value of largest size. A coupling is the size of eQVzz/h, for the isotope's tabulated quadrupole moment Q (Stone, IAEA, INDC(NDS)-0833, 2021). A site's number counts its element's sites in the structure's order.", "Spin–orbit coupling is left out, which can move the gradients at and beside Sn. In our tests it moved some heavy elements' by next to nothing, and Bi's in Bi₂Se₃ by over half."], "caution": "Some of these results are doubtful; see the notes after them.", "structure": {"cell": {"a": 4.631, "b": 7.669, "c": 10.781}, "sites": [["Ba", "2a", 0, 0, 0], ["Ag", "2d", 0.5, 0, 0.5], ["Ag", "8l", 0, 0.1782, 0.3647], ["Sn", "4j", 0.5, 0, 0.249]], "relaxed_in": "r²SCAN", "starting_structure": "a calculated one from the Alexandria database"}, "values": {"sites": {"Ba": {"Vzz_1e21_V_per_m2": -4.65, "asymmetry": 0.62, "Vzz_axis": "along a", "isotope": "137Ba", "quadrupole_coupling_size_MHz": 26.5, "highest_NQR_line_MHz": 14.1}, "Ag1": {"Vzz_1e21_V_per_m2": 10.0, "asymmetry": 0.63}, "Ag2": {"Vzz_1e21_V_per_m2": -4.89, "asymmetry": 0.56}, "Sn": {"Vzz_1e21_V_per_m2": -9.32, "asymmetry": 0.03}}}, "ground_state": {"method": "r²SCAN", "program": "dft", "energy_above_hull_meV_per_atom": 95, "magnetic_order": "none"}, "notes_on_the_results": {"notes": ["At Ag1, Ag2 and Sn, a coarser mesh of k-points may change the gradient by up to a quarter, or by 0.04 × 10²¹ V/m² where it is small."]}, "run_times": {"this_property": ["r²SCAN single point with electric field gradients, 2 runs (8 atoms): 16 s (1,080 k-points) and 32 s (2,304 k-points) on 16 vCPUs (AMD EPYC)."]}}